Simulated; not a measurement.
{"film": "amorphous InGaZnO₄ of low density (5.24 g/cm³)", "defect": "one added Cl", "series": "Added Cl atoms in amorphous InGaZnO₄ of low density (5.24 g/cm³), from site to site", "method": "Plane-wave PAW DFT in our DFT code, at the one k-point (¼, ¼, ¼) and at the film's own fixed lattice. r²SCAN found the structures, with the middle of a smooth cutoff at 330 eV in the searches and then at 540 eV. HSE06, DD-PBE0 and HISS are single points at those structures, at 510 eV. DD-PBE0 has 1/ε∞ = 0.307 of exact exchange, by the film's calculated ε∞, and HISS is a double range-separated hybrid. An even number of electrons was relaxed without spin, and then tested for a lower magnetic state in r²SCAN, but not in the hybrids. \"HSE06, relaxed\" is no single point, but has each structure converged again in HSE06. At each charge DFT relaxed starting structures about the site. Where a first round of those gave a form of the wanted sort, with an even number of electrons, a learned potential proposed more. The lowest form of that sort was taken, which needn't be the lowest in the cell. Where hops were searched, it then settled, step by step, into any lower minimum that it reaches with its charge kept, either over less than 0.2 eV or, if that minimum is no hop away, by a way no higher than its lowest hop. The film wasn't annealed about it. Only the ion Cl⁻ was searched, between the film's atoms or in the place of an O that it pushes out. The first starts lay within about 3.5 Å of the chosen O, and were followed wherever they relaxed to. A formation energy has the Fermi level at the same method's conduction edge, counts Cl from ½Cl₂ at rest, and has Kumagai and Oba's correction for a charge's images. The edges are from a 2×2×2 mesh through Γ. Electrons that spread over more than a quarter of the atoms are the band's, and give no value. Atoms' charges and spins, lengths and harmonic wavenumbers are r²SCAN's, the last with all but the defect's own atoms held. A free energy adds the ideal gases, those atoms' modes and an O₂'s spin states, less the chosen O's three modes for each O of the film that those atoms include or replace, and no other change in the film's vibrations or edges. To see whether the glass itself had relaxed, each of r²SCAN's forms was undone and relaxed, which can miss a gain. A form one hop away wasn't, and may include one. It's the end of a hop that was recorded, and others may end lower. In, Ga and Zn count as bonded to O, F or N within 2.65, 2.35 and 2.5 Å, and to Cl within 0.35 more. Two anions are bonded within 2.1 Å, or 2.3 with Cl. A metal's count of O leaves out an added O₂. Its bond to O is broken or made if it passes that length by 0.15 Å on both sides. Coordinates are in Å from the middle of the defect's anions, or from the O that has most of a lone hole, as are a form's distances to the chosen site and to other forms. The film's change leaves out any atom that is added or taken out, with its bonds.", "film's_making": "The film is modelled by 8 cubic, periodic and stoichiometric cells of 168 atoms, with no surface and no hydrogen of their own. A learned potential cooled each from a melt, at 10 K/ps from 1,900 to 700 K, in a swollen box that it then released, which left it less dense, with wider voids. r²SCAN relaxed the cells to zero pressure, though a cube keeps a shear stress of about 1 GPa, and aged them: it put a vacancy (neutral, and +2) or a proton at each O, or a hydride beside each metal atom, relaxed, undid that and relaxed again, and kept any form that was over 0.04 eV lower with no O–O or metal–metal bond. A wider search can still find lower ones. A sputtered or ALD film isn't made so, and its structure may differ.", "known_errors": "At 30 sites of ten such defects in three compositions, r²SCAN's search was repeated with up to twice the starts and other random shakes. Of their 55 forms, 51 kept their energy within 0.05 eV. The other four differed by 0.3 to 0.5 eV (20 to 35% of r²SCAN's mean gap), two each way, so a search can miss a lower form. In cells four times as large, relaxed again in r²SCAN at the lower cutoff and with no new search, 55 formation energies moved by 0.13 eV, and 39 levels by 0.12 (root mean squares; both about 9% of that gap). Those of charged added O, of two holes and of two trapped electrons moved by up to 0.5. At the same structures, 16 r²SCAN levels differed in VASP by 0.04 eV, and 47 formation energies by 0.08 (root mean squares; 3 and 6% of that gap).", "lab_check": "No energy or level of this defect in an amorphous film was compared with a measurement, so those and their trends with composition are unchecked. In crystals, the enthalpies of making ZnCl₂, GaCl₃ and InCl₃ from their metals' oxides and Cl₂, with O₂ given off, were compared with measured ones, at 298 K and with r²SCAN's harmonic modes. HSE06's were 0.06 eV off for each Cl (a root mean square; 25% of these small enthalpies), within our bar of 0.2 eV, r²SCAN's 28%, DD-PBE0's 24% and HISS's 9%. HSE06's changes between metals were off by 12% of the measured changes, within our bar of 50%. None has dispersion, which would lower these open crystals, so errors may cancel there. HSE06's gap of amorphous InGaZnO₄ is 21% under measured ones, and DD-PBE0's and HISS's are 8 to 9% over.", "cell": {"atoms": "In24 Ga24 Zn24 O96", "side_Å": 13.47, "film's_density_g/cm³": 5.24}, "site": "cell 3, site 140, an O that was chosen at random, apart from its cell's others", "cell's_gap_eV": {"r²SCAN": 1.25, "HSE06": 2.36, "DD-PBE0": 3.6, "HISS": 3.22, "HSE06, relaxed": 2.39}, "calculated_static_permittivity_in_the_correction": 10.0, "charges": [{"charge": "−1", "starting_structures": "45", "it_is": "a chloride ion", "its_anions": [{"atom": "Cl", "its_metals_(and_how_many_O_each_has)": "Zn at 2.39 Å (3 O), In at 2.79 Å (4 O)", "Bader_charge_e": -0.69}], "from_the_chosen_site_Å": 3.26, "film's_change": {"furthest_move": "O by 0.95 Å", "move_over_0.5_Å": "3 O", "bonds_broken": "1 In–O and 2 Ga–O", "bonds_made": "1 Ga–O and 2 Zn–O"}, "atoms_within_3.5_Å_xyz": "Cl 0.00 0.00 0.00; Zn -1.52 0.17 -1.83; In 2.66 -0.28 -0.80; Zn 1.58 -1.00 2.18; O 2.42 -1.78 0.56; O -1.03 2.00 -2.07; O 1.82 0.55 -2.56; In 0.88 2.66 -1.53; O -0.08 -2.09 2.58; Zn 1.29 -3.21 0.09", "its_own_atoms'_wavenumbers_cm⁻¹": [223, 145, 87], "formation_energy_eV": {"r²SCAN": -1.68, "HSE06": -1.54, "DD-PBE0": -2.06, "HISS": -1.87, "HSE06, relaxed": -1.59}, "of_which_the_images'_correction_in_r²SCAN_eV": 0.15, "to_add_for_a_free_energy_eV": {"against": "1 bar of Cl₂", "100 °C": 0.31}}], "notes": ["At charge −1, this is the form into which it settled while its hops were searched, 0.07 eV under the first search's lowest in r²SCAN."], "note_on_the_runs": "A run of rough relaxations has up to four, with the time of all and the steps of the longest.", "run_times": ["rough r²SCAN relaxations of a search, in our DFT code, 14 runs (168 to 169 atoms): 163 to 2,224 s each on 4 vCPUs (AMD EPYC, Intel Xeon).", "relaxations with a learned potential, and not DFT (169 atoms): 6 s on one shared H100.", "r²SCAN relaxation and single point, in our DFT code, 3 runs (168 to 169 atoms): 187 to 263 s each on 8 vCPUs (AMD EPYC).", "single points in HSE06, DD-PBE0, HISS, with the search for lower states, in our DFT code, 2 runs (169 atoms): 44 to 45 s each on one H100.", "HSE06 relaxation and single point, in our DFT code, 2 runs (169 atoms): 28 to 36 s each on one H100.", "r²SCAN force constants by finite differences, in our DFT code, 3 runs (168 to 169 atoms): 307 to 683 s each on 8 vCPUs (AMD EPYC, Intel Xeon).", "the molecule Cl₂ in each method, with its modes, in our DFT code (2 atoms): 120 s on 8 vCPUs (AMD EPYC).", "rough r²SCAN relaxations of a search, in our DFT code (168 atoms): 80 s on 8 vCPUs (AMD EPYC).", "single points in HSE06, DD-PBE0, HISS, with the search for lower states, in our DFT code (168 atoms): 42 s on one H200.", "HSE06 relaxation and single point, in our DFT code (168 atoms): 24 s on one H200.", "single points in r²SCAN, HSE06, DD-PBE0, HISS, with the search for lower states, in our DFT code (168 atoms): 137 s on one H200.", "single points in HSE06, with the search for lower states, in our DFT code (168 atoms): 43 s on one H200."]}